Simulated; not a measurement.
{"material": "amorphous As₃₉Ge₂₄Se₃₇", "nominal_atomic_percent": {"As": 39.0, "Ge": 24.0, "Se": 37.0}, "how_its_cells_were_made": "A learned potential (a NEP) cooled 6 melts of about 99 atoms (starting temperature 1200 K) at 0.7 K/ps, under 0.3 GPa, and another, PET-MAD, annealed them. VASP, in r²SCAN+rVV10 without spin, then relaxed each glass's atoms and volume at 0 K. The melts were cooled under a load, which was chosen to bring six trial glasses near their measured densities. So fast a quench leaves more disorder than a real glass has, and the composition may really crystallise or unmix.", "cell": "Number 4 of 6. One cell's values scatter about the glass's.", "atoms_in_the_cell": {"As": 38, "Ge": 24, "Se": 36}, "structure": {"method": "A learned potential's quench, last relaxed in r²SCAN+rVV10 by our DFT code.", "cubic_cell_side_angstrom": 13.878, "positions_angstrom": {"As": [[4.98, 12.24, 8.12], [1.29, 8.74, 10.49], [0.47, 3.27, 6.96], [6.07, 1.7, 0.92], [8.28, 4.07, 12.59], [3.24, 4.19, 12.88], [10.84, 4.81, 10.06], [6.95, 6.4, 1.69], [7.4, 0.78, 12.82], [5.48, 5.42, 13.01], [9.4, 9.4, 11.1], [3.32, 4.98, 1.4], [12.22, 10.79, 8.76], [0.23, 11.62, 1.78], [9.51, 2.86, 6.9], [3.26, 5.88, 8.83], [4.03, 9.07, 6.06], [13.28, 13.17, 3.54], [11.91, 1.02, 2.38], [3.78, 11.38, 5.22], [5.98, 9.0, 11.54], [7.8, 2.33, 10.89], [5.76, 9.8, 13.87], [6.13, 11.86, 5.85], [13.32, 5.16, 10.04], [13.19, 5.34, 7.57], [2.0, 10.38, 8.8], [7.17, 5.71, 11.1], [4.35, 1.12, 10.8], [7.93, 7.74, 12.29], [13.33, 2.48, 1.03], [9.26, 6.11, 5.16], [4.43, 9.81, 8.44], [7.1, 12.51, 9.37], [13.23, 1.74, 8.55], [2.29, 6.55, 11.07], [10.74, 4.26, 12.42], [5.55, 3.21, 10.35]], "Ge": [[1.67, 9.03, 6.76], [0.99, 6.43, 3.71], [2.48, 3.45, 8.45], [4.16, 1.94, 13.17], [12.78, 10.14, 12.63], [12.93, 7.57, 10.35], [1.43, 6.58, 7.23], [5.45, 7.15, 3.63], [9.17, 6.21, 2.71], [10.83, 1.15, 5.71], [8.41, 10.41, 9.04], [7.18, 3.93, 1.92], [11.01, 1.8, 12.37], [6.83, 5.56, 5.09], [8.62, 8.45, 5.37], [5.21, 13.15, 2.31], [4.31, 7.4, 12.27], [8.0, 0.51, 3.27], [6.81, 12.34, 11.83], [10.98, 2.63, 8.9], [0.03, 9.84, 3.47], [11.83, 8.48, 3.59], [1.67, 1.6, 1.84], [6.03, 3.0, 7.95]], "Se": [[12.65, 6.41, 4.53], [9.54, 0.61, 13.88], [12.13, 7.84, 12.56], [3.5, 2.93, 2.65], [1.28, 10.01, 12.51], [10.55, 7.89, 1.69], [12.53, 0.04, 7.02], [1.49, 0.35, 3.85], [7.52, 12.33, 1.98], [11.97, 11.1, 0.76], [3.91, 11.04, 2.87], [1.97, 8.53, 3.27], [10.15, 11.68, 7.97], [8.63, 11.02, 12.72], [2.15, 2.0, 10.35], [5.78, 0.12, 4.71], [0.19, 10.62, 5.74], [7.0, 9.11, 3.79], [9.61, 3.97, 1.94], [11.59, 8.43, 8.61], [10.63, 9.72, 5.23], [10.45, 0.77, 10.29], [2.45, 5.46, 5.33], [0.96, 5.37, 1.58], [11.84, 11.6, 11.03], [6.63, 5.24, 7.51], [13.21, 1.09, 12.92], [3.99, 2.35, 6.94], [4.76, 11.87, 12.96], [6.67, 3.36, 4.22], [9.73, 13.25, 4.66], [7.51, 8.75, 7.57], [7.71, 1.37, 7.41], [3.72, 8.55, 0.4], [12.08, 2.54, 4.22], [2.51, 0.35, 0.0]]}}, "density": {"method": "The volume that VASP's r²SCAN+rVV10 gave after the learned potential's quench.", "known_error": "It was about 4% under the measured density in 32 chalcogenide glasses and films.", "g_per_cm3": 4.62}, "thermal_conductivity": {"method": "Calculated by the harmonic theory of Allen and Feldman, in r²SCAN+rVV10 without spin, by our plane-wave PAW DFT code. That relaxed the cell's atoms again at its volume, to 0.003 eV/Å, and found its force constants by perturbation theory, at 300 eV and Γ. They were interpolated to 4×4×4 wavevectors, with the long-ranged forces of the Born charges. A mode's diffusivity sums its couplings to the others by the heat flux, and we gave that sum's delta function a Gaussian's standard deviation of 0.45 meV, which is four spacings of the lower half of the modes. The modes have Bose–Einstein statistics, and the structure is frozen at every temperature. Anharmonicity, the long free paths of sound waves, any electrons' heat and a film's interfaces are left out.", "known_error": "It usually reads low, and it failed its check on changes. For about 35 chalcogenide glasses and films at room temperature, it gave a median of about 0.75 of the measured value, and 0.6 to 1.15 for eight in ten. Most bulk selenides read about 0.7, as did Ge₂Sb₂Te₅, the best-measured film, while one laboratory's films and two Te-rich glasses mostly read high. It followed the changes among bulk Ge–Ga–Se glasses, but among like tellurides it did worse than assuming none. Other temperatures are unchecked, and many such glasses soften or crystallise below 600 K.", "at_300_k_w_per_m_k": 0.177, "along_x_y_and_z_at_300_k_w_per_m_k": [0.193, 0.164, 0.174], "by_temperature_w_per_m_k": {"100 K": 0.157, "150 K": 0.168, "200 K": 0.173, "250 K": 0.176, "300 K": 0.177, "400 K": 0.178, "500 K": 0.179, "600 K": 0.179}}, "dielectric_response": {"method": "Perturbation theory in r²SCAN+rVV10 by our DFT code, on one shifted k-point, with the ions' part from the harmonic modes at Γ. One soft mode can dominate that part in a cell.", "known_error": "These weren't checked against measurements, and defect levels in a quenched cell's gap can inflate them. In 99 chalcogenide cells the electronic constant was a median 6% above that of a method in VASP, and the static one 9%. In this cell, the program warned that the k-points may be too few for this response.", "electronic_dielectric_constant": 10.1, "static_dielectric_constant": 13.4, "mean_born_charges_e": {"As": 0.18, "Ge": 1.99, "Se": -1.52}}, "run_times": ["r²SCAN+rVV10 relaxation, perturbation theory with a field and Allen–Feldman sums in our DFT code (98 atoms): 909 s on 16 vCPUs (AMD EPYC)."]}